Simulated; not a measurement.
{"formula": "Li2Pt(OH)6", "space_group": "P-3", "property": "relaxed structure and formation energy", "method": {"name": "r²SCAN+rVV10", "program": "dft", "known_error": "On layered crystals in our tests, it missed measured formation enthalpies by 0.08 eV per atom and volumes by 1.9% on average. Its competing phases and elements may have used one too. Put on one zero, their energies agreed within 0.13 meV per atom in nine of ten, but about one magnetic run in fifty ended in another state."}, "notes": ["A learned potential took the relaxation's first steps, and DFT finished it. No distortion of lower symmetry was looked for, except any that an order of spins or orbitals brings, so the crystal may be unstable against one.", "The values with spin–orbit coupling rest on a further run, with no atom moved. All the others leave it out.", "The hull is built from a list of measured and predicted phases of these elements, in the same method. Most of those were relaxed by a learned potential and then loosely by DFT, which in a few left the potential's cell as it was.", "In our tests the cohesive energies of 22 transition metals missed by 0.4 eV per atom on average, and a compound carries its elements' errors in proportion.", "The formation energy leaves out zero-point energy, which matters with so much hydrogen.", "The formation energy is relative to bcc Li, fcc Pt, O₂ molecules and H₂ molecules.", "In our tests on compounds of Rh, Ir, Pd, Pt or Au with oxygen or a halogen, the gap in r²SCAN+rVV10 was typically 30 to 50% narrower than HSE06's, which may itself be too wide."], "structure": {"cell": {"a": 5.315, "c": 4.45}, "sites": [["Li", "2d", "1/3", "2/3", 0.0447], ["Pt", "1a", 0, 0, 0], ["O", "6g", -0.0073, 0.3168, 0.2423], ["H", "6g", 0.138, 0.7743, 0.5879]], "relaxed_in": "r²SCAN+rVV10", "before_relaxation": {"source": "a calculated one from the Materials Project", "space_group": "P-3", "cell": {"a": 5.505, "c": 4.825}, "sites": [["Li", "2d", "1/3", "2/3", 0.056], ["Pt", "1a", 0, 0, 0], ["O", "6g", 0.0008, 0.3128, 0.2258], ["H", "6g", 0.1219, 0.7757, 0.6148]]}}, "values": {"formation_energy_eV_per_atom": -1.267, "energy_above_hull_meV_per_atom": 0, "cohesive_energy_eV_per_atom": 3.97, "band_gap_eV": 3.08, "gap_is_direct": false, "least_direct_gap_eV": 3.13, "density_g_per_cm3": 4.74, "volume_Å3_per_atom": 7.26, "magnetic_order": "none", "formation_energy_with_spin_orbit_eV_per_atom": -1.273, "band_gap_with_spin_orbit_eV": 3.06, "least_direct_gap_with_spin_orbit_eV": 3.1, "dimensions_of_bonding": 2, "is_polar": false, "nearest_neighbours_Å": {"O–H": 0.98, "Pt–O": 2.02, "Li–O": 2.04}, "neighbours": {"Li": "6 O (3 at 2.04 and 3 at 2.19 Å) [LiO₆ octahedron, angles 81 to 103°]", "Pt": "6 O at 2.02 Å [PtO₆ octahedron, angles 86 to 94°]", "O": "1 H at 0.98 Å, 1 Pt at 2.02 Å and 2 Li at 2.04 and 2.19 Å", "H": "1 O at 0.98 Å, facing 1 O at 1.91 Å (O–H···O 163°)"}, "shortest_distances_of_other_pairs_Å": {"Li–Pt": 3.07, "Li–Li": 3.09}, "lowest_mixture_of_other_formulas": [{"formula": "Li2Pt(OH)6·2H2O", "space_group": "P2_1/c", "share_of_atoms": 0.84, "formation_energy_eV_per_atom": -1.213, "structure_is_by_analogy": true}, {"formula": "Li2PtO3", "space_group": "C2", "share_of_atoms": 0.16, "formation_energy_eV_per_atom": -1.525, "structure_is_from": "the Materials Project"}], "energy_above_that_mixture_meV_per_atom": -4}, "notes_on_the_results": {"notes": ["Through its 6 O, Li shares edges with 3 Li and 3 Pt. Through its 6 O, Pt shares edges with 6 Li.", "The strongest bonds, judged by their lengths, form layers, and the shortest contact between those is H–H at 1.86 Å. Between atoms other than H it is O–O at 2.86 Å.", "Another structure of this formula, one built by analogy with a form of Li₂SnO₆H₆, in space group P2_1/c, lies 1 meV per atom above the crystal, which counts as a tie, and its volume is about 10% larger.", "The relaxed crystal is itself among the listed phases, one from the Materials Project, and the Materials Project or the COD lists a sample in its space group.", "No moments survive from a start with parallel spins.", "The band gap is indirect, from M to L. The least direct gap lies at L."]}, "run_times": {"relaxation_and_ground_state": ["r²SCAN+rVV10 single point, 2 runs (15 atoms): 7 s (80 k-points) and 8 s (96 k-points, spin-polarised) on 4 vCPUs (AMD EPYC).", "r²SCAN+rVV10 relaxation, 2 runs (15 atoms): 6 s (96 k-points, 9 steps) and 6 s (384 k-points, 2 steps) on 16 vCPUs (AMD EPYC).", "r²SCAN+rVV10 single point with band energies (15 atoms, 96 k-points, bands at 116 k-points): 7 s on 16 vCPUs (AMD EPYC).", "r²SCAN+rVV10 single point with band energies, 2 runs (15 atoms, 96 k-points): 11 s (bands at 42 k-points) and 13 s (bands at 64 k-points) on 4 vCPUs (AMD EPYC).", "r²SCAN+rVV10+SOC single point with band energies (15 atoms, 80 k-points, bands at 9 k-points): 6 s on 16 vCPUs (AMD EPYC).", "Together these used 9.3 vCPU-minutes."]}}